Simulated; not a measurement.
{"series": "Films of Cu2Al3 (D513) with diffuse faces", "what_changes": "the face and the current's direction", "about": "These values are gathered from the members' own records, and the series may have further members that aren't given here. A pair of members is compared in the methods that have both. The methods disagree on it if two put it in opposite orders, each by more than any stated margin, and it's otherwise too close to tell if one is within that margin. Signs are counted likewise. A percentage is null where the mean size is within the margin. Agreement between methods doesn't show that they're right.", "quantities": [{"quantity": "the resistivity at 10 nm and 295 K, in µΩ cm", "methods_and_checks": ["Plane-wave PAW DFT, on perfect crystals, each at its functional's own 0 K lattice. Each film or square line is a flawless single crystal at 295 K, with the bulk's bands, and with walls that are assumed to scatter every electron diffusely. Grain boundaries, liners, surface states and confinement are left out, so the narrowest widths only show that model's limit. It's solved in the relaxation-time approximation, in which each state takes the transport time of the nearest patch of the Fermi surface in the bulk's full Boltzmann solution for scattering by phonons. A mean is over 192 evenly spread orientations, as for long grains in series. This model passed its lab check on elemental metals' films. With diffuse faces the main method differed from 16 measured rises in resistivity of thin single-crystal films, of 6 elemental metals and nearly all from one laboratory, by 39% on average (12 too low), where our limit for passing is 50%, and gave about half of the one magnet's. It differed from 12 less certain values by a factor of 1.5 on average. An earlier study of this model missed a stricter limit on more films. Lines are unchecked. No compound has a firm check. The indices count a conventional cell whose a, b and c are 4.10, 4.10 and 4.99 Å."], "members": [{"member": "(0001), with the current along [11-20]", "r²SCAN": 14.3, "PBEsol": 14.7, "RPBE": 16.0}, {"member": "(0001), with the current at right angles to [11-20]", "r²SCAN": 14.3, "PBEsol": 14.7, "RPBE": 16.0}, {"member": "(10-10), with the current along [-12-10]", "r²SCAN": 12.9, "PBEsol": 13.2, "RPBE": 14.4}, {"member": "(10-10), with the current at right angles to [-12-10]", "r²SCAN": 16.1, "PBEsol": 16.4, "RPBE": 17.2}, {"member": "(11-20), with the current along [0001]", "r²SCAN": 15.9, "PBEsol": 16.4, "RPBE": 17.3}, {"member": "(11-20), with the current at right angles to [0001]", "r²SCAN": 12.5, "PBEsol": 13.0, "RPBE": 14.2}, {"member": "(10-11), with the current along [-12-10]", "r²SCAN": 13.9, "PBEsol": 14.2, "RPBE": 15.4}, {"member": "(10-11), with the current at right angles to [-12-10]", "r²SCAN": 15.4, "PBEsol": 15.8, "RPBE": 16.6}], "agreement": {"margin": 0.1, "all methods": {"on_each_member's_sign": {"agree": 8, "disagree": 0}, "on_each_pair's_order": {"agree": 26, "disagree": 0, "too_close_to_tell": 2}}, "PBEsol against r²SCAN": {"on_each_member's_sign": {"agree": 8, "disagree": 0}, "on_each_pair's_order": {"agree": 26, "disagree": 0, "too_close_to_tell": 2}, "mean_difference": 0.387, "mean_absolute_difference_as_percent_of_the_mean_size": 2.7, "mean_absolute_difference_in_changes_between_members_as_percent_of_their_mean_size": 6.0}, "RPBE against r²SCAN": {"on_each_member's_sign": {"agree": 8, "disagree": 0}, "on_each_pair's_order": {"agree": 26, "disagree": 0, "too_close_to_tell": 2}, "mean_difference": 1.47, "mean_absolute_difference_as_percent_of_the_mean_size": 10.2, "mean_absolute_difference_in_changes_between_members_as_percent_of_their_mean_size": 17.0}}}]}